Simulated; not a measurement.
{"formula": "InAlN2", "space_group": "Pna2_1", "property": "point defect", "of": {"defect": "Tm on In's site"}, "method": {"name": "r²SCAN supercell at one k-point, searched from several starting structures in PBEsol, corrected for its size, and set against HSE06's band edges, with the 4f electrons of Tm held in the core, as many as Tm³⁺ has", "program": "VASP 6.6.1, with our DFT code for the band edges and the permittivity, and pydefect 0.10.1 for the correction", "known_error": "This sort of defect wasn't checked systematically, but donors' levels deeper than 0.1 eV were 0.4 eV from measured ones on average, and anion vacancies' 0.6 eV; any level at which the 4f shell of Tm gains or loses an electron is missing, and so is any charge that needs one, and localised holes were up to 0.8 eV too deep; formation energies were 0.5 eV off for Schottky and Frenkel pairs, nearly all in halides, and a like calculation of neutral oxygen vacancies was 0.8 eV off."}, "notes": ["Charges from +2 to −2 were calculated, in a supercell of 64 atoms whose images lie 10.3 Å apart. There, at one mean-value k-point, away from Γ, VASP relaxed 15 defect structures with PBEsol, and then, with r²SCAN, the best at each charge that the defect held. A relaxation stops, often at its first step in the second functional, once it is predicted to gain under 4 meV more in the first or 8 meV in the second, and that gain is counted. One that runs out of steps may have up to 50 meV left. The size correction (after Kumagai and Oba) uses a static permittivity of 9.7 to 11.2 by axis.", "The 4f electrons of Tm are held in the core, so any band edge, level or trapping that they would bring is left out.", "The remaining notes are on the crystal's structure and ground state.", "The gap in r²SCAN is typically 20 to 30% too narrow, by our tests."], "caution": "Some of these results are doubtful; see the notes after them.", "values": {"host_band_gap_eV": 2.78, "stable_charges": [1, 0], "transition_levels": [{"charges": "+1/0", "above_valence_band_eV": 0.08, "below_conduction_band_eV": 2.7}], "formation_energy_with_fermi_level_at_valence_band_top_eV": {"+1": 0.64, "0": 0.71}, "formation_energy_with_fermi_level_in_mid_gap_eV": 0.71, "growth_for_these_energies": {"chemical_potentials_from_elements_at_0_K_eV": {"Tm": -4.07, "In": 0.0}, "in_equilibrium_with": ["the phases into which the crystal would decompose, in its place", "elemental In", "solid AlN from the Materials Project", "solid TmN from the Materials Project"]}, "unpaired_electrons_outside_4f_shells": {"+1": 1, "0": 0}}, "structure": {"cell": {"a": 5.714, "b": 6.646, "c": 5.359}, "sites": [["In", "4a", 0.0908, 0.1235, 0], ["Al", "4a", 0.0761, 0.6256, 0.0028], ["N", "4a", 0.0596, 0.6032, 0.3545], ["N", "4a", 0.1042, 0.147, 0.4061]], "relaxed_in": "r²SCAN", "starting_structure": "a calculated one from the Materials Project"}, "ground_state": {"method": "r²SCAN", "program": "our DFT code", "energy_above_hull_meV_per_atom": 14, "magnetic_order": "none"}, "notes_on_the_results": {"notes": ["Aligned by the mean electrostatic potential, HSE06's valence-band top lies 0.59 eV below r²SCAN's, and its conduction-band bottom 0.12 eV above r²SCAN's, whose gap is 2.07 eV with the supercell's settings. Unless it is said below, a deep level stays put while those edges move, so its depth changes by that edge's shift.", "At the level (+1/0) the hole is localised on and around one N (one with 2 Al, 1 In and 1 Tm neighbours), though it is at the point of spreading. Its energy is taken from the orbital that it empties, in the distorted cell with that orbital filled, since r²SCAN would spread it out, and moves with the valence-band top from r²SCAN to HSE06. In our tests holes that spread this far over their neighbours came out 0.2 to 0.3 eV too deep in a cell of the usual size.", "At a charge of 0, it has 4 N at 2.20 to 2.24 Å, where In had 4 N at 2.15 to 2.18 Å. At a charge of +1 the defect has the localised hole. 32% of its orbital is on one N, with 21% on one Tm and 18% in all on two more N nearby. The first N's 2 bonds to Al, of 1.88 Å, lengthen by 0.03 Å, its bond to In, of 2.14 Å, lengthens by 0.04 Å, and its bond to Tm, of 2.20 Å, lengthens by 0.04 Å.", "By these energies the crystal can't form from N₂ at 1000 K and 1 bar (−1.03 eV for N), so, of the growths that its competing phases allow, the one that needs the least of that gas is taken, whether or not it is the best. These energies put the crystal 14 meV per atom above its competing phases of other formulas, which is within the functional's error, so it is taken as level with them, which narrows the chemical potentials' range or fixes them.", "These further numbers aren't settled. The distortion that traps the hole costs 0.38 eV, so that its light would peak at 2.32 eV.", "With the Fermi level at the valence-band top, the formation energy is 1.89 eV at a charge of +2. By these runs that charge is never stable, and in a larger cell the defect may not keep it.", "At a charge of +1 the hole is no deeper than so loose a carrier can come out too deep, so it may not be localised at all. The level (+1/0) lies so near the valence-band top that the charge +1 may not be stable. An electron that might trap itself beside it wasn't sought. Only the nearest neighbours are listed, so longer bonds may be left out. HSE06 often makes so wide a gap too narrow, by a few tenths of an eV or, in the widest, by over 2 eV, so levels may lie further from one edge or both than is given, and one just inside the true gap may be missed. The edges' error also passes into the formation energies of charged states, and of those with a shallow or localised carrier."]}, "run_times": {"this_property": ["Our DFT code, r²SCAN single point (16 atoms, 48 k-points): 12 s on 4 vCPUs (Intel Xeon 6975P-C).", "Our DFT code, HSE06 single point with band energies (16 atoms, 54 k-points, bands at 2 k-points): 54 s on 16 vCPUs (AMD EPYC).", "Our DFT code, r²SCAN single point with band energies (16 atoms, 108 k-points, bands at 4 k-points): 10 s on 4 vCPUs (AMD EPYC 9R45).", "Our DFT code, r²SCAN DFPT Γ-point phonons, permittivity and Born charges with their ground state (16 atoms, 72 k-points, further k-points of its own for the field's response): 5 s on one H100 GPU.", "pydefect, finite-size charge corrections, 18 runs: 2 to 3 s each on 4 vCPUs (AMD EPYC), summing to 38 s.", "Its runs, timed or not, include those on the perfect crystal, and any on an element, but not those behind its hull of competing phases."]}}